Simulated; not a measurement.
{"material": "amorphous SiO₂/largely crystalline HfO₂ with an oxide layer of 50% Ca and 50% Ce, at 10.9×10¹⁴ cations/cm²", "family": "thinner and thicker dipole layers between amorphous silica and largely crystalline hafnia", "design": {"dopant": "Ca", "codopant": "Ce", "share": 50, "cations": 12}, "added_cations_1e14_per_cm2": {"Ca": 5.44, "Ce": 5.44}, "method": "Learned potentials made this structure. NEP89 quenched the two films, and PET-MAD relaxed them, and then, with every mass set to 25 u, melted the middle of the stack at 5000 K, held it at 3200 K for 4.5 ps, cooled it to 1400 K in 9 ps and then to 100 K, and relaxed it. r²SCAN at 500 eV (PAW, Γ point, dipole correction) then relaxed it for up to 12 steps, towards 0.12 eV/Å. Atoms tagged 0 stayed where the potentials put them, and those tagged 2 moved as one body. The undoped stacks' and crystalline oxides' values were calculated beforehand in the DFT code, with the same PAW files. A threshold shift is the vacuum step of a blank, which is the same stack with a layer of HfO₂, less this stack's. The blank's layer has as many cations as this one. What HSE06 adds to the blank is taken from a blank with eight. No cell was tested for whether bonds still join the silica to the hafnia.", "check_against_measurements": "At this dose the method failed its check. With La, Al and Y, mean shifts from the blank were 0.37 V off, where predicting no shift gives 0.29, though the three came out in the measured order. From the stack with no layer, which wasn't the check's zero, they were 0.20 V off. The measured values were interpolated or scaled from other doses, and the other elements and quantities are unchecked at this one. No measured shift was compared for Ca. No measured shift was compared for Ce.", "limits": "There is no silicon channel, gate metal or fixed charge, and the layer was put at the interface by hand. The potentials have no explicit long-range electrostatics. PET-MAD's energies favour large dipoles more than r²SCAN's do, so it probably exaggerates differences between layers. The slab's free faces can set its gap. The melt's height is fixed by an assumed volume for each oxide, which the added thickness mostly repeats.", "note": "This is one small glass. Its step scatters from glass to glass by 0.6 to 1.2 V, depending on the layer, so only the mean of many is a prediction. A state's shares are as the DFT code divides it among the atoms, and another division would give other shares.", "zero_of_the_shifts": "The blank only adds HfO₂ to HfO₂, which should shift nothing, yet its vacuum step lies 0.41 ± 0.05 V from that of the stack with no layer, for an unknown cause. So the zero of these shifts is unsure by about that much, and those from the blank were mostly more negative than the measured ones.", "threshold_shift_of_all_cells_V": {"mean": -0.842, "standard_error": 0.06, "cells": 122, "mean_from_the_stack_with_no_layer": -0.416}, "r2SCAN": {"vacuum_step_hafnia_less_silica_eV": -0.134, "slab_gap_eV": 0.301, "highest_filled_state_shares": {"Si": 0.0, "O": 0.95, "Hf": 0.05, "Ce": 0.0, "Ca": 0.0}, "lowest_empty_state_shares": {"Si": 0.0, "O": 0.03, "Hf": 0.0, "Ce": 0.97, "Ca": 0.0}, "threshold_shift_V": -1.627, "largest_force_left_eV_per_angstrom": 0.109, "dopants": {"Ca": {"effective_coordination_number": 4.5, "oxygen_bond_angstrom": 2.326, "share_of_its_oxygens_on_Si": 0.64, "share_of_its_oxygens_on_Hf": 0.36}, "Ce": {"effective_coordination_number": 5.16, "oxygen_bond_angstrom": 2.243, "share_of_its_oxygens_on_Si": 0.39, "share_of_its_oxygens_on_Hf": 0.57}}, "Si_O_Si_bridges": 37, "oxygens_on_one_Si": 22, "O_O_bonds": 0}, "structure_from_the_learned_potentials": {"cell_angstrom": [10.5, 10.5, 30.0], "elements": "Si O O Si O O O O O O O O O O Si O O O O Si O Si O Si O O O Si O O Si O Si Si O O O O O Si O O Si Si Si Si Si O O O O O O Si Si O O O Si Si Si Si O O O O O O Si Si O O O O Hf O O Hf Hf O O Hf O O O O O Hf Hf O O Hf Hf O O Hf O O O O O Hf O O O Hf Hf Hf O O Hf O O O Hf O O O O O O O O Hf O Hf Hf Hf Hf O O O O O O O O Hf Hf Hf Hf O O O O Ce Ca O O Ca Ce O Ce O Ca Ce O Ce O Ca O O O Ca O O O O Ca O O Ce O O", "tags": "100111110011010010000000101011011001100100010100000110010011110011111001221221222221111112221121211121212221121212221122112211212111221212221111111111111111111111111111111111", "positions_angstrom": [[6.065, 5.643, 9.682], [6.033, 1.217, 6.208], [3.886, 8.082, 8.524], [4.234, 3.068, 16.18], [0.468, 2.432, 10.859], [10.174, 7.965, 11.749], [10.495, 0.696, 8.953], [6.531, 2.627, 9.968], [4.447, 2.524, 7.935], [1.002, 2.716, 5.171], [3.419, 5.302, 12.527], [9.142, 3.648, 20.464], [8.086, 0.843, 7.894], [1.556, 7.93, 9.721], [3.244, 1.565, 8.464], [6.092, 9.52, 7.74], [2.29, 8.224, 12.178], [9.304, 9.105, 7.943], [6.905, 5.936, 5.937], [1.547, 9.244, 5.775], [5.449, 5.414, 8.187], [9.769, 4.477, 8.404], [0.288, 3.91, 7.304], [2.596, 6.413, 5.898], [9.739, 1.339, 13.334], [10.462, 9.365, 5.496], [4.919, 8.067, 13.321], [6.982, 0.121, 6.91], [1.732, 0.367, 13.713], [4.922, 5.026, 10.65], [2.14, 1.703, 5.786], [10.392, 10.144, 15.337], [4.438, 7.837, 14.882], [4.805, 9.402, 8.711], [7.857, 9.764, 5.842], [8.916, 3.269, 9.072], [0.843, 10.194, 11.113], [8.753, 5.523, 7.714], [1.642, 5.239, 5.3], [3.828, 4.121, 11.449], [5.622, 3.816, 6.035], [9.032, 7.354, 5.879], [8.516, 5.862, 6.15], [0.42, 0.936, 14.456], [4.952, 2.414, 6.384], [0.96, 1.048, 10.187], [9.152, 8.893, 6.308], [4.192, 6.049, 5.878], [2.104, 0.169, 5.234], [2.278, 7.878, 5.193], [9.487, 4.816, 5.289], [2.526, 1.41, 9.9], [8.315, 10.273, 10.261], [5.515, 5.344, 6.551], [2.284, 7.912, 8.275], [4.977, 9.519, 10.33], [2.138, 6.531, 7.453], [2.01, 1.713, 7.422], [9.042, 10.458, 8.854], [1.062, 8.546, 11.17], [0.985, 3.979, 10.799], [7.822, 3.431, 10.269], [3.814, 0.082, 8.302], [1.738, 9.137, 7.378], [0.13, 4.95, 9.748], [8.442, 3.275, 11.824], [7.512, 5.074, 10.21], [4.58, 1.508, 15.807], [8.322, 2.221, 13.144], [0.465, 4.179, 5.714], [3.65, 2.209, 5.436], [5.56, 3.978, 16.438], [7.455, 10.275, 24.762], [2.207, 3.264, 24.78], [5.6, 8.265, 20.224], [2.207, 10.268, 24.768], [4.65, 6.76, 24.829], [1.841, 8.522, 20.552], [6.079, 3.264, 23.288], [9.894, 3.267, 24.826], [7.454, 3.271, 24.756], [0.834, 10.269, 23.296], [9.896, 6.771, 24.82], [1.312, 4.841, 16.442], [7.333, 6.239, 18.861], [8.031, 3.125, 14.436], [5.578, 8.179, 18.207], [1.126, 2.783, 17.074], [7.416, 4.813, 20.39], [2.207, 6.771, 24.778], [4.65, 3.258, 24.824], [0.836, 3.27, 23.305], [8.936, 7.526, 19.412], [1.155, 3.421, 21.287], [10.219, 5.018, 23.01], [0.35, 9.523, 17.508], [2.243, 8.516, 22.816], [8.958, 6.148, 20.849], [5.556, 10.121, 21.177], [7.565, 8.892, 19.788], [7.491, 8.518, 22.811], [7.555, 3.338, 16.399], [10.218, 8.52, 23.004], [0.993, 6.804, 21.207], [2.246, 5.021, 22.823], [8.749, 8.519, 24.393], [3.499, 1.511, 24.401], [5.654, 1.431, 20.366], [10.25, 5.946, 18.56], [7.493, 5.026, 22.807], [1.83, 1.7, 20.614], [4.65, 10.261, 24.826], [3.647, 1.74, 20.034], [9.896, 10.269, 24.819], [8.746, 1.519, 24.39], [7.49, 1.519, 22.804], [0.947, 7.759, 16.565], [1.613, 0.673, 17.088], [10.218, 1.522, 23.006], [4.963, 1.512, 23.005], [5.989, 6.485, 21.107], [3.15, 2.932, 17.38], [4.968, 5.015, 23.013], [3.499, 8.51, 24.402], [5.978, 3.397, 21.081], [6.042, 6.248, 17.306], [8.746, 5.018, 24.393], [8.969, 2.309, 18.936], [6.08, 10.264, 23.294], [7.751, 5.445, 16.262], [0.791, 2.37, 15.137], [6.065, 7.176, 10.152], [2.243, 1.523, 22.816], [4.966, 8.512, 23.011], [0.642, 2.285, 19.037], [7.456, 6.77, 24.772], [3.624, 7.631, 20.323], [0.837, 6.769, 23.301], [6.085, 6.765, 23.299], [3.502, 5.012, 24.406], [0.222, 5.061, 20.428], [5.353, 0.448, 18.549], [9.544, 3.263, 17.142], [7.521, 1.16, 19.689], [8.931, 8.249, 17.385], [1.945, 5.02, 14.196], [8.959, 9.914, 12.253], [10.467, 6.212, 14.323], [2.339, 9.082, 18.496], [9.424, 5.838, 12.212], [9.759, 6.176, 16.392], [3.149, 6.798, 14.998], [4.318, 7.506, 11.413], [1.231, 10.361, 21.134], [3.639, 1.476, 13.736], [3.674, 0.052, 17.342], [0.714, 4.582, 12.267], [7.408, 10.107, 17.874], [7.304, 1.022, 12.801], [1.606, 8.66, 14.46], [2.547, 4.056, 10.405], [5.722, 7.308, 15.665], [4.271, 2.689, 11.979], [6.017, 0.91, 11.024], [4.338, 5.698, 18.138], [3.448, 3.572, 14.829], [3.779, 9.224, 15.465], [7.414, 1.387, 16.806], [3.827, 5.318, 20.892], [0.12, 8.61, 19.409], [2.047, 5.133, 19.432], [2.403, 6.403, 17.831], [9.483, 0.371, 18.153], [7.384, 3.642, 18.589]]}, "structure_after_r2SCAN": {"cell_angstrom": [10.5, 10.5, 30.0], "elements": "Si O O Si O O O O O O O O O O Si O O O O Si O Si O Si O O O Si O O Si O Si Si O O O O O Si O O Si Si Si Si Si O O O O O O Si Si O O O Si Si Si Si O O O O O O Si Si O O O O Hf O O Hf Hf O O Hf O O O O O Hf Hf O O Hf Hf O O Hf O O O O O Hf O O O Hf Hf Hf O O Hf O O O Hf O O O O O O O O Hf O Hf Hf Hf Hf O O O O O O O O Hf Hf Hf Hf O O O O Ce Ca O O Ca Ce O Ce O Ca Ce O Ce O Ca O O O Ca O O O O Ca O O Ce O O", "tags": "100111110011010010000000101011011001100100010100000110010011110011111001221221222221111112221121211121212221121212221122112211212111221212221111111111111111111111111111111111", "positions_angstrom": [[6.085, 5.72, 9.646], [6.033, 1.217, 6.208], [3.886, 8.082, 8.524], [4.397, 3.582, 16.086], [0.492, 2.527, 10.864], [10.163, 8.097, 11.748], [10.494, 0.739, 8.973], [6.543, 2.662, 10.019], [4.447, 2.524, 7.935], [1.002, 2.716, 5.171], [3.481, 5.551, 12.442], [9.327, 4.272, 20.286], [8.086, 0.843, 7.894], [1.569, 7.975, 9.733], [3.244, 1.565, 8.464], [6.092, 9.52, 7.74], [2.291, 8.33, 12.181], [9.304, 9.105, 7.943], [6.905, 5.936, 5.937], [1.547, 9.244, 5.775], [5.449, 5.414, 8.187], [9.769, 4.477, 8.404], [0.288, 3.91, 7.304], [2.596, 6.413, 5.898], [9.771, 1.668, 13.362], [10.462, 9.365, 5.496], [5.018, 8.461, 13.149], [6.982, 0.121, 6.91], [1.778, 0.783, 13.621], [4.953, 5.125, 10.625], [2.14, 1.703, 5.786], [10.555, 10.615, 15.373], [4.556, 8.369, 14.733], [4.805, 9.402, 8.711], [7.857, 9.764, 5.842], [8.907, 3.278, 9.057], [0.857, 10.285, 11.129], [8.753, 5.523, 7.714], [1.642, 5.239, 5.3], [3.847, 4.271, 11.442], [5.622, 3.816, 6.035], [9.032, 7.354, 5.879], [8.516, 5.862, 6.15], [0.517, 1.38, 14.421], [4.952, 2.414, 6.384], [0.969, 1.137, 10.192], [9.152, 8.893, 6.308], [4.192, 6.049, 5.878], [2.104, 0.169, 5.234], [2.278, 7.878, 5.193], [9.487, 4.816, 5.289], [2.54, 1.475, 9.905], [8.34, 10.31, 10.281], [5.515, 5.344, 6.551], [2.284, 7.912, 8.275], [4.964, 9.571, 10.324], [2.138, 6.531, 7.453], [2.01, 1.713, 7.422], [9.051, 10.47, 8.859], [1.06, 8.63, 11.166], [0.986, 4.087, 10.825], [7.823, 3.511, 10.25], [3.814, 0.082, 8.302], [1.738, 9.137, 7.378], [0.126, 4.989, 9.728], [8.492, 3.459, 11.775], [7.517, 5.144, 10.14], [4.816, 2.013, 15.813], [8.342, 2.498, 13.138], [0.465, 4.179, 5.714], [3.65, 2.209, 5.436], [5.698, 4.531, 16.252], [7.698, 10.862, 24.675], [2.45, 3.85, 24.692], [5.832, 8.878, 20.181], [2.45, 10.855, 24.68], [4.893, 7.348, 24.741], [2.087, 9.09, 20.515], [6.322, 3.851, 23.2], [10.137, 3.854, 24.738], [7.697, 3.858, 24.668], [1.077, 10.856, 23.208], [10.139, 7.358, 24.732], [1.554, 5.391, 16.385], [7.61, 6.886, 18.758], [8.055, 3.526, 14.34], [5.824, 8.849, 18.124], [1.318, 3.334, 16.992], [7.619, 5.43, 20.296], [2.449, 7.358, 24.69], [4.893, 3.845, 24.736], [1.079, 3.857, 23.217], [9.187, 8.137, 19.396], [1.346, 3.99, 21.197], [10.462, 5.605, 22.923], [0.586, 10.084, 17.449], [2.486, 9.103, 22.728], [9.18, 6.746, 20.797], [5.774, 10.728, 21.08], [7.803, 9.502, 19.745], [7.734, 9.105, 22.723], [7.681, 3.99, 16.299], [10.46, 9.107, 22.917], [1.233, 7.381, 21.112], [2.489, 5.608, 22.735], [8.992, 9.106, 24.305], [3.742, 2.098, 24.313], [5.854, 2.05, 20.289], [10.517, 6.552, 18.535], [7.736, 5.613, 22.719], [2.021, 2.283, 20.522], [4.892, 10.848, 24.739], [3.839, 2.341, 19.961], [10.139, 10.856, 24.731], [8.989, 2.106, 24.302], [7.732, 2.106, 22.717], [1.159, 8.272, 16.52], [1.861, 1.224, 17.034], [10.461, 2.109, 22.918], [5.206, 2.099, 22.917], [6.234, 7.085, 21.008], [3.337, 3.517, 17.31], [5.211, 5.602, 22.926], [3.741, 9.098, 24.314], [6.174, 4.022, 20.981], [6.276, 6.958, 17.244], [8.989, 5.605, 24.305], [9.126, 2.931, 18.75], [6.323, 10.851, 23.206], [7.904, 6.08, 16.126], [0.885, 2.819, 15.086], [6.067, 7.269, 10.071], [2.486, 2.11, 22.729], [5.209, 9.099, 22.923], [0.82, 2.902, 18.922], [7.699, 7.357, 24.684], [3.876, 8.229, 20.239], [1.08, 7.356, 23.214], [6.328, 7.352, 23.211], [3.744, 5.599, 24.319], [0.43, 5.626, 20.381], [5.584, 1.063, 18.476], [9.753, 4.034, 17.015], [7.74, 1.786, 19.636], [9.146, 8.82, 17.348], [2.047, 5.455, 14.152], [9.076, 10.158, 12.275], [10.628, 6.594, 14.3], [2.606, 9.616, 18.393], [9.448, 5.995, 12.323], [9.952, 6.686, 16.428], [3.306, 7.296, 14.881], [4.333, 7.612, 11.373], [1.48, 10.941, 21.039], [3.77, 1.704, 13.82], [3.912, 0.545, 17.302], [0.755, 4.752, 12.276], [7.667, 10.708, 17.87], [7.357, 1.256, 12.841], [1.718, 9.087, 14.399], [2.553, 4.174, 10.431], [5.849, 7.932, 15.563], [4.296, 2.871, 12.027], [6.051, 0.948, 11.08], [4.617, 6.325, 18.067], [3.533, 3.95, 14.736], [3.906, 9.804, 15.213], [7.8, 2.114, 16.917], [4.098, 5.852, 20.821], [0.389, 9.187, 19.34], [2.292, 5.688, 19.372], [2.631, 6.945, 17.786], [9.74, 0.944, 18.136], [7.512, 4.301, 18.463]]}, "run_times": ["melt and quench of 2 cells with the learned potential PET-MAD, 64 runs (174 atoms): 2,897 to 6,172 s each on 4 vCPUs (AMD EPYC, Intel Xeon).", "r²SCAN relaxation, 128 runs (174 atoms): 492 to 6,508 s each on 16 vCPUs (AMD EPYC, Intel Xeon).", "HSE06 single point, 3 runs (174 atoms): 1,021 to 1,399 s each on 16 vCPUs (Intel Xeon)."]}